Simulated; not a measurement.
{"formula": "Sr3Mn2TiO9", "space_group": "P-3m1", "property": "electronic permittivity and Born charges", "method": {"name": "HSE06 perturbation theory, with the ions held, on the structure from r²SCAN+U (U = 1.7 eV on Mn and 1.4 eV on Ti), in its magnetic order", "program": "dft", "known_error": "In our tests of HSE06 on 15 magnetic insulators, beside four in which it gave no value or didn't finish, the electronic permittivity was typically 6% from the measured one, and no crystal's mean error was much over 10%, except in two compounds of Eu, whose values were 20 and 51% too high."}, "notes": ["The indices and the reflectance, at normal incidence, hold well below the gap and above the vibrations, and the polarisability is by Clausius and Mossotti's relation. A single permittivity is a mean over directions, and the single index and the reflectance follow from the mean electronic permittivity. The principal indices are listed lowest first, and the birefringence is their spread.", "Tensors have x along a and y in the plane of a and b, and a Born tensor is that of the atom at its site's listed position, with a row for each direction of the field. An element's sites are numbered in the structure's order.", "The structure's stability wasn't tested in HSE06.", "The remaining notes are on the crystal's structure and ground state.", "In our tests on oxides, the gap in r²SCAN with a U missed measured ones by 0.5 eV on average, and was about as often too wide as too narrow.", "r²SCAN+U can choose the wrong magnetic order, or give one to a crystal that really has none."], "structure": {"cell": {"a": 5.42, "c": 6.64}, "sites": [["Sr", "1a", 0, 0, 0], ["Sr", "2d", "1/3", "2/3", 0.3279], ["Mn", "2d", "1/3", "2/3", 0.8353], ["Ti", "1b", 0, 0, 0.5], ["O", "3e", 0.5, 0, 0], ["O", "6i", 0.1694, 0.8306, 0.6698]], "relaxed_in": "r²SCAN+U (U = 1.7 eV on Mn and 1.4 eV on Ti)", "starting_structure": "a calculated one from the Alexandria database"}, "values": {"electronic_permittivity": 6.13, "refractive_index": 2.48, "principal_refractive_indices": [2.477, 2.477, 2.477], "birefringence": 0.001, "reflectance_below_the_gap": 0.18, "electronic_polarisability_Å3_per_formula_unit": 25.5, "electronic_permittivity_tensor": [[6.13, 0, 0], [0, 6.13, 0], [0, 0, 6.14]], "born_charges_e": [{"site": "Sr1", "mean": 2.52, "tensor": [[2.6, 0, 0], [0, 2.6, 0], [0, 0, 2.37]]}, {"site": "Sr2", "mean": 2.54, "tensor": [[2.51, 0, 0], [0, 2.51, 0], [0, 0, 2.61]]}, {"site": "Mn", "mean": 6.14, "tensor": [[6.19, 0, 0], [0, 6.19, 0], [0, 0, 6.05]]}, {"site": "Ti", "mean": 7.87, "tensor": [[7.77, 0, 0], [0, 7.77, 0], [0, 0, 8.09]]}, {"site": "O1", "mean": -3.0, "tensor": [[-1.59, 0, 0], [0, -4.5, -2.03], [0, -1.89, -2.91]]}, {"site": "O2", "mean": -3.13, "tensor": [[-3.78, 1.17, -1.67], [1.17, -2.43, 0.97], [-1.72, 0.99, -3.17]]}]}, "ground_state": {"method": "r²SCAN+U", "program": "dft", "energy_above_hull_meV_per_atom": 11, "magnetic_order": "antiferromagnetic"}, "run_times": {"this_property": ["HSE06 single point (15 atoms, 36 k-points, spin-polarised): 20 s on 16 vCPUs (AMD EPYC).", "HSE06 DFPT permittivity and Born charges with their ground state (15 atoms, 36 k-points, further k-points of its own for the field's response, spin-polarised): 69 s on 32 vCPUs (AMD EPYC).", "Together these used 42 vCPU-minutes."]}}